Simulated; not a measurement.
{"formula": "Ag2GaAlTe4", "space_group": "I-4", "property": "point defect", "of": {"defect": "F on Te's site"}, "method": {"name": "HSE06 supercell at one k-point, with the atoms held where r²SCAN+rVV10 left them after a search in PBEsol, and corrected for its size", "program": "VASP 6.6.1, with our DFT code for the band gap and the permittivities, and pydefect 0.10.1 for the correction", "known_error": "Twenty donors' levels were 0.13 eV from measured ones on average, but the eight deeper than 0.1 eV were 0.3 off and the worst 1.2."}, "notes": ["Charges from +1 to −1 were calculated, in a supercell of 48 atoms whose images lie 11.7 Å apart. There, at one mean-value k-point, away from Γ, VASP relaxed nine defect structures with PBEsol, and then, with r²SCAN+rVV10, the best at each charge that the defect held. A relaxation stops, often at its first step in the second functional, once it is predicted to gain under 4 meV more in the first or 8 meV in the second, and that gain is counted. One that runs out of steps may have up to 50 meV left. The size correction (after Kumagai and Oba) uses a static permittivity of 10.6 to 10.8 by axis.", "Only the nearest neighbours are listed, so longer bonds may be left out.", "The remaining notes are on the crystal's structure and ground state.", "r²SCAN+rVV10 puts Cu's and Ag's filled d levels too high, so such a compound's gap is typically 0.6 to 1.1 eV too narrow, and can close.", "With spin–orbit coupling a gap in r²SCAN+rVV10 is usually too narrow, so it needn't be nearer the real one than the gap without."], "structure": {"cell": {"a": 6.339, "c": 12.021}, "sites": [["Ag", "2a", 0, 0, 0], ["Ag", "2c", 0, 0.5, 0.25], ["Ga", "2b", 0, 0, 0.5], ["Al", "2d", 0, 0.5, 0.75], ["Te", "8g", 0.2305, 0.25, 0.6254]], "relaxed_in": "r²SCAN+rVV10", "starting_structure": "a calculated one from the Open Quantum Materials Database"}, "values": {"host_band_gap_eV": 1.64, "stable_charges": [1, -1], "transition_levels": [{"charges": "+1/-1", "above_valence_band_eV": 0.83, "below_conduction_band_eV": 0.81}]}, "ground_state": {"method": "r²SCAN+rVV10", "program": "our DFT code", "energy_above_hull_meV_per_atom": 1, "magnetic_order": "none"}, "notes_on_the_results": {"notes": ["VASP then ran HSE06 on three of the defect's structures and on the perfect cell, with the atoms held. Those are the states that were stable in r²SCAN or might become so, and the hybrid hasn't tested any other charge. The valence-band top is the perfect cell's highest level, moved by r²SCAN's step from its k-point to the true top, and the gap of 1.6 eV is HSE06's by our DFT code. These values leave out spin–orbit coupling, which narrows the ground state's gap by 0.17 eV.", "As the Fermi level rises through the gap, the defect's charge goes from +1 to −1. (+1/−1) lies 0.83 eV above the valence-band top and 0.81 eV below the conduction-band bottom. It takes more than one electron at once (negative U), and there the charge 0 lies 0.14 eV higher.", "Counting from the valence-band top, the study from r²SCAN+rVV10's energies, in the same gap, has (+1/−1) at 0.68 eV.", "At a charge of +1, it has 1 Al at 1.69 Å, where Te had 1 Al at 2.62 Å, 1 Ga at 2.63 Å and 2 Ag at 2.77 Å (of which 2 Ag are now 3.93 to 4.03 Å away and 1 Ga is now 3.21 Å away), and lies 1.0 Å off the site. At a charge of −1, it has 1 Al at 1.69 Å and 1 Ga at 2.59 Å, where Te had 1 Al at 2.62 Å, 1 Ga at 2.63 Å and 2 Ag at 2.77 Å (of which 2 Ag are now 3.31 to 3.68 Å away), and lies 1.0 Å off the site, and one Ga atom has moved 1.6 Å off its site."]}, "run_times": {"this_property": ["Our DFT code, r²SCAN single point, 2 runs (8 atoms): 11 s (36 k-points) and 14 s (144 k-points) on 4 vCPUs.", "Our DFT code, r²SCAN single point with band energies, 3 runs (8 atoms): from 9 s (75 k-points, bands at 4 k-points) to 19 s (36 k-points, bands at 62 k-points) on 4 vCPUs (AMD EPYC), summing to 39 s.", "Our DFT code, HSE06 single point with band energies (8 atoms, 75 k-points, bands at 4 k-points): 2.1 min on 16 vCPUs (AMD EPYC).", "Our DFT code, r²SCAN DFPT Γ-point phonons, permittivity and Born charges with their ground state (8 atoms, 5×5×5 k-mesh, 7×7×7 k-mesh for the density and further k-points of its own for the field's response): 86 s on 16 vCPUs (AMD EPYC).", "pydefect, finite-size charge corrections, 10 runs: 2 s each on 4 vCPUs, summing to 20 s.", "Its runs, timed or not, include those on the perfect crystal, and the semilocal search for the defect's structures."]}}